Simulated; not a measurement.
{"formula": "HfPd6Ga", "space_group": "P4/mmm", "property": "relaxed structure and formation energy", "method": {"name": "r²SCAN", "program": "dft", "known_error": "On alloys and other crystals with few anions or none in our tests, it missed measured formation enthalpies by 0.05 eV per atom and volumes by 1.5% on average. Its competing phases and elements may have used any of our builds. Put on one zero, their energies agreed within 0.13 meV per atom in nine of ten, but about one magnetic run in fifty ended in another state."}, "notes": ["A learned potential took the relaxation's first steps, and DFT finished it. No distortion of lower symmetry was looked for, except any that an order of spins or orbitals brings, so the crystal may be unstable against one.", "The values with spin–orbit coupling rest on a further run, with no atom moved. All the others leave it out.", "The hull is built from a list of measured and predicted phases of these elements, in the same method. Most of those were relaxed by a learned potential and then loosely by DFT, which in a few left the potential's cell as it was.", "In our tests the cohesive energies of 22 transition metals missed by 0.4 eV per atom on average, and a compound carries its elements' errors in proportion.", "The states at the Fermi level are averaged over about 0.1 eV.", "A label such as Pd1 counts that element's sites, in the structure's order.", "The formation energy is relative to hcp Hf, fcc Pd (ferromagnetic in r²SCAN, unlike the real metal; the moments lower that metal by about 10 meV per Pd atom) and α-Ga."], "caution": "Some of these results are doubtful; see the notes after them.", "structure": {"cell": {"a": 3.958, "c": 7.783}, "sites": [["Hf", "1a", 0, 0, 0], ["Pd", "1c", 0.5, 0.5, 0], ["Pd", "1d", 0.5, 0.5, 0.5], ["Pd", "4i", 0, 0.5, 0.2546], ["Ga", "1b", 0, 0, 0.5]], "relaxed_in": "r²SCAN", "before_relaxation": {"source": "a guess, made by putting other elements into another crystal's structure, and relaxing or resizing it with learned potentials", "space_group": "P4/mmm", "cell": {"a": 3.953, "c": 7.829}, "sites": [["Hf", "1a", 0, 0, 0], ["Pd", "1c", 0.5, 0.5, 0], ["Pd", "1d", 0.5, 0.5, 0.5], ["Pd", "4i", 0, 0.5, 0.2537], ["Ga", "1b", 0, 0, 0.5]]}}, "values": {"formation_energy_eV_per_atom": -0.705, "energy_above_hull_meV_per_atom": 1, "cohesive_energy_eV_per_atom": 4.93, "band_gap_eV": 0.0, "states_at_fermi_level_per_eV_per_atom": 0.31, "unenhanced_sommerfeld_coefficient_mJ_per_K2_per_mol_of_atoms": 0.73, "density_g_per_cm3": 12.08, "volume_Å3_per_atom": 15.24, "magnetic_order": "none", "formation_energy_with_spin_orbit_eV_per_atom": -0.703, "band_gap_with_spin_orbit_eV": 0.0, "states_at_fermi_level_with_spin_orbit_per_eV_per_atom": 0.31, "dimensions_of_bonding": 3, "is_polar": false, "nearest_neighbours_Å": {"Pd–Ga": 2.75, "Pd–Pd": 2.75, "Hf–Pd": 2.8}, "neighbours": {"Hf": "12 Pd at 2.80 Å [cuboctahedron]", "Pd1": "4 Hf at 2.80 Å and 8 Pd at 2.80 Å [cuboctahedron]", "Pd2": "8 Pd at 2.75 Å and 4 Ga at 2.80 Å [cuboctahedron]", "Pd3": "8 Pd (2 at 2.75 and 6 at 2.80 Å), 2 Ga at 2.75 Å and 2 Hf at 2.80 Å [cuboctahedron]", "Ga": "12 Pd (8 at 2.75 and 4 at 2.80 Å) [cuboctahedron]"}, "shortest_distances_of_other_pairs_Å": {"Hf–Ga": 3.89, "Hf–Hf": 3.96, "Ga–Ga": 3.96}, "lowest_mixture_of_other_formulas": [{"formula": "Hf3Pd12Ga", "space_group": "P4/mmm", "share_of_atoms": 0.4, "formation_energy_eV_per_atom": -0.8, "structure_is_by_analogy": true}, {"formula": "Pd2Ga", "space_group": "Pnma", "share_of_atoms": 0.3, "formation_energy_eV_per_atom": -0.645, "structure_is_from": "the Materials Project"}, {"formula": "HfPd5", "space_group": "Cmmm", "share_of_atoms": 0.3, "formation_energy_eV_per_atom": -0.64, "structure_is_from": "the Materials Project"}], "energy_above_that_mixture_meV_per_atom": 1}, "notes_on_the_results": {"notes": ["Learned potentials relaxed some other structures of this formula and put them higher, and DFT didn't calculate them, so one may still be lower.", "The relaxed crystal is itself among the listed phases, one built by analogy with a form of HfPt₆Ga.", "No lower state came from starting with parallel spins."]}, "run_times": {"relaxation_and_ground_state": ["The learned potential PET-MAD, first guess at the structure, which DFT may not use (8 atoms): 9 s on 4 vCPUs (AMD EPYC).", "r²SCAN single point, 5 runs (8 atoms): from 7 s (294 k-points, light settings) to 15 s (810 k-points) on 4 vCPUs (AMD EPYC), summing to 55 s.", "r²SCAN relaxation (8 atoms, 294 k-points, 6 steps): 17 s on 4 vCPUs (AMD EPYC).", "r²SCAN single point with band energies (8 atoms, 384 k-points, bands at 186 k-points): 18 s on 4 vCPUs (AMD EPYC).", "r²SCAN single point with density of states (8 atoms, 144 k-points, 1,152-point k-mesh for the density of states): 15 s on 4 vCPUs (AMD EPYC).", "r²SCAN+SOC single point with density of states (8 atoms, 144 k-points, 1,152-point k-mesh for the density of states): 15 s on 16 vCPUs (AMD EPYC).", "Together these used 12 vCPU-minutes."]}}